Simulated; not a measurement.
{"formula": "Ti5Te4", "space_group": "I4/m", "property": "pair of antisites", "of": {"defect": "Te and Ti on each other's sites", "charge": 0}, "method": {"name": "r²SCAN supercell, relaxed in a fixed cell", "program": "dft", "known_error": "It wasn't checked against measurement; in seven tests a larger cell changed it by up to 0.34 eV, and may change it by more where the two atoms aren't neighbours or leave their sites."}, "notes": ["Two nearby atoms of unlike elements, from among Te and Ti, were exchanged in an antiferromagnetic supercell of 54 atoms that repeats every 10.4 Å, and all atoms were relaxed in the fixed cell.", "An element's sites are numbered in the order in which the structure lists them.", "The values leave out spin–orbit coupling."], "caution": "The crystal's structure or ground state is in some doubt; see the notes after the results.", "values": {"energy_to_exchange_two_nearby_atoms_eV": 4.3}, "structure": {"cell": {"a": 10.304, "c": 3.928}, "sites": [["Ti", "2a", 0, 0, 0], ["Ti", "8h", 0.3184, 0.3927, 0], ["Te", "8h", 0.0684, 0.2723, 0]], "relaxed_in": "r²SCAN", "starting_structure": "a measured one from the Crystallography Open Database"}, "ground_state": {"method": "r²SCAN", "program": "dft", "energy_above_hull_meV_per_atom": 0, "magnetic_order": "antiferromagnetic"}, "notes_on_the_results": {"notes": ["The cheapest pair that stays exchanged is Te–Ti2 (2.83 Å), whose exchange takes 4.30 eV.", "The mean distance to the atoms that were nearest to each site goes from 2.84 to 2.83 Å with Ti on Te's site (5 Ti and 1 Te, which end at 2.69 to 3.07 Å) and from 2.91 to 3.00 Å with Te on Ti2's site (5 Ti and 4 Te, which end at 2.62 to 3.62 Å). The distances that shorten by 0.4 Å or more, to under 3.6 Å, are 1 Te–Ti from 3.07 to 2.67 Å, 2 Ti–Ti from 3.68 to 3.21 Å, 1 Te–Ti from 4.16 to 3.08 Å, 2 Ti–Ti from 3.93 to 3.38 Å and 1 Ti–Ti from 3.93 to 3.53 Å. One Te atom moves by 0.8 Å.", "The exchanged atoms' moments: Ti +0.9 μB, against +1.2 on its own site. Each is counted in a sphere whose size follows the atom's shortest bond, so part of a change can come from that. It has a net moment of 0.88 μB.", "The swap is set against the supercell relaxed without it, which lies 0.02 eV under the undistorted crystal. A learned potential (PET-OMat) gave DFT its first guesses, and found no other low minimum by pushing the atoms around this pair, leaving aside any in which it goes back. Also relaxed: Te–Ti1 (2.89 Å), at the same energy; another Te–Ti1 (2.89 Å), 0.03 eV higher; Te–Ti2 (5.15 Å), 0.72 eV higher; Te–Ti2 (2.89 Å), 0.74 eV higher; Te–Ti2 (5.17 Å), 0.77 eV higher; Te–Ti2 (4.85 Å), 1.19 eV higher; Te–Ti2 (5.18 Å), 1.21 eV higher; Te–Ti2 (4.83 Å), 1.23 eV higher; Te–Ti2 (5.22 Å), 1.33 eV higher; Te–Ti2 (4.67 Å), 1.55 eV higher. The calculation didn't finish for Te–Ti2 (2.84 Å), which might be lower. Te–Ti2 (2.87 Å), Te–Ti2 (2.85 Å), another Te–Ti2 (2.85 Å), another Te–Ti2 (2.83 Å) and Te–Ti2 (2.81 Å) don't count, since on relaxing one of the two atoms goes back to its own site.", "The remaining notes are on the crystal's structure and ground state.", "Its volume ends 7% larger than in the measured structure from which it began, which is beyond the usual error.", "Only some starts reach its moments, and DFT often gives such a metal moments that the real one lacks, so this one's may not be real.", "In its magnetic order, a distortion strains the crystal by up to 1.6% and shifts atoms by up to 0.07 Å, which is averaged out in the structure that is given."]}, "run_times": {"this_property": ["The learned potential PET-OMat, relaxations of a supercell with an antisite pair, 2 runs (54 atoms): 70 s (7 defect positions) and 84 s (10 defect positions) on 16 vCPUs (AMD EPYC).", "r²SCAN relaxation in a fixed cell, 19 runs (54 atoms, 18 k-points, spin-polarised): from 25 min (4 steps) to 2.4 h (30 steps) on 16 vCPUs (AMD EPYC), summing to 23 h.", "r²SCAN relaxation in a fixed cell (54 atoms, 18 k-points, spin-polarised, 26 steps): 4.3 h on 32 vCPUs (AMD EPYC).", "r²SCAN single point, 14 runs (spin-polarised): from 19 s (18 atoms, 54 k-points) to 18 min (54 atoms, 18 k-points) on 16 vCPUs, summing to 2.1 h.", "r²SCAN single point, 13 runs (54 atoms, spin-polarised): from 22 min (18 k-points) to 73 min (120 k-points) on 32 vCPUs, summing to 11 h.", "r²SCAN single point, with its SCF unconverged, 6 runs (54 atoms, 18 k-points, spin-polarised): 23 to 28 min each on 16 vCPUs (AMD EPYC), summing to 2.6 h.", "r²SCAN relaxation in a fixed cell, with its SCF unconverged, 2 runs (54 atoms, 18 k-points, spin-polarised, 15 steps): 1.7 to 1.9 h each on 16 vCPUs (AMD EPYC).", "r²SCAN relaxation in a fixed cell, unfinished (54 atoms, 18 k-points, spin-polarised): 5.0 h on 32 vCPUs (AMD EPYC).", "Together these used 1160 vCPU-hours.", "Its runs, timed or not, include those on the perfect crystal."]}}